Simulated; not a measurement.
{"formula": "Co2OF3", "space_group": "C2/m", "property": "band gap", "method": {"name": "HSE06, without phonons or spin–orbit coupling", "program": "dft", "known_error": "In our tests on 44 magnetic insulators of 3d metals, HSE06 missed the measured gap, mostly an edge of absorption, by 0.7 eV on average, and was usually too wide."}, "notes": ["The least direct gap is taken within one spin.", "Coordinates of k are in the reciprocal axes of the conventional cell.", "The remaining notes are on the crystal's structure and ground state.", "r²SCAN+U can choose the wrong magnetic order, or give one to a crystal that really has none."], "caution": "The crystal's structure or ground state is in some doubt; see the notes after the results.", "structure": {"cell": {"a": 8.983, "b": 6.531, "c": 8.995, "beta": 93.31}, "sites": [["Co", "2a", 0, 0, 0], ["Co", "2d", 0, 0.5, 0.5], ["Co", "4i", 0.1471, 0, 0.6142], ["Co", "4i", 0.2405, 0, 0.2625], ["Co", "4i", 0.3934, 0, 0.8952], ["O", "4g", 0, 0.2806, 0], ["O", "4i", 0.278, 0, 0.4795], ["F", "4h", 0, 0.1912, 0.5], ["F", "4i", 0.0101, 0, 0.2334], ["F", "4i", 0.2252, 0, 0.0351], ["F", "4i", 0.4699, 0, 0.2713], ["F", "8j", 0.2424, 0.3087, 0.2416]], "relaxed_in": "r²SCAN+U (U = 2.3 eV on Co)", "starting_structure": "a calculated one from the Materials Project"}, "values": {"band_gap_eV": 1.89, "gap_type": "between opposite spins", "valence_top_at": "zone-boundary point k = (0, 0, 0.5)", "conduction_bottom_at": "zone-boundary point k = (1, 0, 0)", "least_direct_gap_eV": 2.16, "least_direct_gap_at": "zone-boundary point k = (1, 0, 0)", "sizes_of_the_largest_moments_within_atomic_spheres_μB": {"Co": 2.99, "O": 0.34}}, "ground_state": {"method": "r²SCAN+U", "program": "dft", "energy_above_hull_meV_per_atom": 69, "band_gap_eV": 0.86, "magnetic_order": "ferrimagnetic", "kind_of_order_is_decided_in_this_method": false}, "notes_on_the_results": {"notes": ["The valence top is in the majority spin, and the conduction bottom in the other.", "The remaining notes are on the crystal's structure and ground state.", "Another structure of this formula, one from the Materials Project in space group Imma, lies 8 meV per atom below the crystal."]}, "run_times": {"this_property": ["HSE06 single point with band energies (24 atoms, 30 k-points, bands at 7 k-points, spin-polarised): 2.4 min on 16 vCPUs (Intel Xeon)."]}}